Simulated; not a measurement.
{"formula": "Ca2Ag3Zn5", "space_group": "P-4m2", "property": "electric field gradients and quadrupole couplings", "method": {"name": "r²SCAN", "program": "dft", "known_error": "In our tests on 74 crystals, 83 quadrupole couplings of various elements lay typically 10% from the measured ones, and within 25% four times in five, though small ones can be far off."}, "notes": ["The gradients are for atoms at rest. Vzz is the tensor's principal value of largest size. A coupling is the size of eQVzz/h, for the isotope's tabulated quadrupole moment Q (Stone, IAEA, INDC(NDS)-0833, 2021). A site's number counts its element's sites in the structure's order."], "caution": "Some of these results are doubtful; see the notes after them.", "structure": {"cell": {"a": 4.07, "c": 11.878}, "sites": [["Ca", "2g", 0, 0.5, 0.2675], ["Ag", "1a", 0, 0, 0], ["Ag", "2g", 0, 0.5, 0.8461], ["Zn", "1b", 0.5, 0.5, 0], ["Zn", "1c", 0.5, 0.5, 0.5], ["Zn", "1d", 0, 0, 0.5], ["Zn", "2g", 0, 0.5, 0.6289]], "relaxed_in": "r²SCAN", "starting_structure": "a calculated one from the Alexandria database"}, "values": {"sites": {"Ca": {"Vzz_1e21_V_per_m2": 1.56, "asymmetry": 0.18, "isotope": "43Ca", "quadrupole_coupling_size_MHz": 1.54, "highest_NQR_line_MHz": 0.329}, "Ag1": {"Vzz_1e21_V_per_m2": null}, "Ag2": {"Vzz_1e21_V_per_m2": -8.68, "asymmetry": 0.16}, "Zn1": {"Vzz_1e21_V_per_m2": 0.33, "asymmetry": 0.0, "Vzz_axis": "along c", "isotope": "67Zn", "quadrupole_coupling_size_MHz": 0.963, "highest_NQR_line_MHz": 0.289}, "Zn2": {"Vzz_1e21_V_per_m2": -2.48, "asymmetry": 0.0, "Vzz_axis": "along c", "isotope": "67Zn", "quadrupole_coupling_size_MHz": 7.32, "highest_NQR_line_MHz": 2.2}, "Zn3": {"Vzz_1e21_V_per_m2": -2.5, "asymmetry": 0.0, "Vzz_axis": "along c", "isotope": "67Zn", "quadrupole_coupling_size_MHz": 7.38, "highest_NQR_line_MHz": 2.21}, "Zn4": {"Vzz_1e21_V_per_m2": -2.05, "asymmetry": 0.03, "Vzz_axis": "along c (towards a neighbouring Ag)", "isotope": "67Zn", "quadrupole_coupling_size_MHz": 6.04, "highest_NQR_line_MHz": 1.81}}}, "ground_state": {"method": "r²SCAN", "program": "dft", "energy_above_hull_meV_per_atom": 60, "magnetic_order": "none"}, "notes_on_the_results": {"notes": ["In 10²¹ V/m², Vzz comes out as +0.46 (asymmetry 0.00) at Ag1. That isn't given as a value, since it changes much with the k-points.", "At Zn1, a coarser mesh of k-points changes the gradient by 22%.", "At Ca and Ag2, a coarser mesh of k-points may change the gradient by up to a quarter, or by 0.04 × 10²¹ V/m² where it is small."]}, "run_times": {"this_property": ["r²SCAN single point with electric field gradients, 2 runs (10 atoms): 12 s (968 k-points) and 17 s (1,960 k-points) on 16 vCPUs (AMD EPYC)."]}}